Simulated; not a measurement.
{"formula": "Ba3SrZn2W2O12", "space_group": "R3m", "property": "point defect", "of": {"defect": "K on Ba's site", "site": ["Ba", "3a", 0, 0, 0.2499]}, "method": {"name": "r²SCAN supercell at one k-point, searched from several starting structures in PBEsol, corrected for its size, and set against HSE06's band edges", "program": "VASP 6.6.1, with our DFT code for the band edges and the permittivity, and pydefect 0.10.1 for the correction", "known_error": "Twenty-four acceptors' levels were 0.26 eV from measured ones on average, and mostly too deep, and localised holes were up to 0.8 eV too deep; formation energies were 0.5 eV off for Schottky and Frenkel pairs, nearly all in halides, and a like calculation of neutral oxygen vacancies was 0.8 eV off."}, "notes": ["The remaining notes are on the crystal's structure and ground state.", "In a wide-gap oxide of Ti, V, Nb, Ta, Mo or W, the gap in r²SCAN is typically 0 to 15% below the measured edge of absorption, by our tests."], "caution": "Some of these results are doubtful; see the notes after them.", "values": {"host_band_gap_eV": 4.48, "stable_charges": [1, 0, -1], "transition_levels": [{"charges": "+1/0", "above_valence_band_eV": null, "below_conduction_band_eV": null}, {"charges": "0/-1", "above_valence_band_eV": 0.75, "below_conduction_band_eV": 3.74, "kind": "hole localised at the defect"}], "formation_energy_with_fermi_level_at_valence_band_top_eV": {"+1": 1.22, "0": 1.7, "-1": 2.45}, "formation_energy_with_fermi_level_in_mid_gap_eV": 0.2, "growth_for_these_energies": {"favours_the_defect": "most", "chemical_potentials_from_elements_at_0_K_eV": {"K": -2.02, "Ba": -5.05}, "in_equilibrium_with": ["the phases into which the crystal would decompose, in its place", "O₂ gas at 1000 K and 1 bar", "solid Ba₂ZnWO₆ from the Materials Project", "solid ZnO from the Materials Project", "solid K₂WO₄ from the Materials Project"]}, "unpaired_electrons": {"+1": 0, "0": 1, "-1": 0}, "capture_of_a_carrier": {"charge_before": 0, "captures": "electron", "zero_phonon_line_eV": 3.74, "relaxation_energy_eV": 1.3, "mean_phonon_energy_meV": 50, "huang_rhys_factor": 25.7, "classical_barrier_to_nonradiative_capture_eV": 1.15, "emission_peak_if_radiative_eV": 2.44, "emission_width_at_300_K_eV": 0.69}}, "structure": {"cell": {"a": 5.716, "c": 27.984}, "sites": [["Ba", "3a", 0, 0, 0], ["Ba", "3a", 0, 0, 0.2499], ["Ba", "3a", 0, 0, 0.4997], ["Sr", "3a", 0, 0, 0.7498], ["Zn", "3a", 0, 0, 0.1246], ["Zn", "3a", 0, 0, 0.6251], ["W", "3a", 0, 0, 0.3756], ["W", "3a", 0, 0, 0.8739], ["O", "9b", 0.1576, 0.8424, 0.8339], ["O", "9b", 0.1599, 0.8401, 0.3362], ["O", "9b", 0.1745, 0.8255, 0.0816], ["O", "9b", 0.1748, 0.8252, 0.5806]], "relaxed_in": "r²SCAN", "starting_structure": "a calculated one from the Materials Project"}, "ground_state": {"method": "r²SCAN", "program": "our DFT code", "energy_above_hull_meV_per_atom": 6, "magnetic_order": "none"}, "notes_on_the_results": {"notes": ["Charges from +1 to −1 were calculated, in a supercell of 60 atoms whose images lie 9.9 Å apart. There, at one mean-value k-point, away from Γ, VASP relaxed eleven defect structures with PBEsol, and then, with r²SCAN, the best at each charge that the defect held. A relaxation stops, often at its first step in the second functional, once it is predicted to gain under 4 meV more in the first or 8 meV in the second, and that gain is counted. One that runs out of steps may have up to 50 meV left. The size correction (after Kumagai and Oba) uses a static permittivity of 34 to 36 by axis. Of three sites it is on the one that is lowest at a charge of −1, by 0.07 and 0.08 eV in PBEsol. Its other charges were started only there, and on another site its levels may differ.", "Aligned by the mean electrostatic potential, HSE06's valence-band top lies 0.83 eV below r²SCAN's, and its conduction-band bottom 0.35 eV above r²SCAN's, whose gap is 3.31 eV with the supercell's settings. These values leave out spin–orbit coupling, which narrows the ground state's gap by 0.09 eV. Unless it is said below, a deep level stays put while those edges move, so its depth changes by that edge's shift.", "The level (+1/0) isn't settled, since if the localised hole comes out too deep, it comes out too near the valence band. The crossing (+1/−1) doesn't depend on that, and lies 0.62 eV above the valence-band top. At the level (0/−1) the hole is localised on a pair of O that were 2.70 Å apart. Its energy is taken from the orbital that it empties, in the distorted cell with that orbital filled, since r²SCAN would spread it out, and moves with the valence-band top from r²SCAN to HSE06.", "At a charge of −1, it has 12 O at 2.88 to 2.95 Å, 4 Zn at 3.48 Å and 4 W at 3.49 Å, where Ba had 12 O at 2.86 to 2.89 Å, 4 Zn at 3.50 Å and 4 W at 3.51 Å. At a charge of +1, it has 11 O at 2.58 to 2.99 Å, where Ba had 12 O at 2.86 to 2.89 Å (of which 1 O is now 3.33 Å away), and 2 O atoms have moved 0.6 to 0.7 Å towards the defect's site, and two O have formed a bond of 1.54 Å. At a charge of 0 the defect has the localised hole. It is shared by two O, which close from 2.70 to 2.33 Å and hold 44% and 37% of its orbital.", "These energies put the crystal 6 meV per atom above its competing phases of other formulas, which is within the functional's error, so it is taken as level with them, which narrows the chemical potentials' range or fixes them.", "At a charge of 0 the defect can capture an electron from the conduction-band bottom, which frees 3.74 eV. The atoms then move, by 3.6 amu^½ Å in mass-weighted distance, and give 1.30 eV to phonons, so the emission peaks at 2.44 eV. Of that relaxation, 0.34 eV is the correction for the cell's size, mostly for the ions' polarisation beyond it. The motion and its forces are only those within the cell. By the forces that set off that motion, the phonons' mean energy is 50 meV, and so the Huang–Rhys factor is 26. That makes the band 0.60 eV wide at half its height in the cold, and 0.69 eV at 300 K. The two states' parabolas cross 1.2 eV up, which is the classical barrier to capture without light. Any error in HSE06's gap passes into these energies. Stiff modes rule the phonons' mean energy, so the Huang–Rhys factor is a lower bound. The electron is taken from its band's edge, though by this method it first traps itself in this crystal, by 0.46 eV, which would lower the zero-phonon line by as much. In our tests in GaN, this method's emission peaks were 0.15 to 0.9 eV too low.", "By this method a hole also traps itself in the perfect crystal, by 0.55 eV, so no more than the rest of its depth binds it to the defect.", "These numbers aren't settled, and are only for information. Counted from the valence-band top, the runs put the level (+1/0) at 0.48 eV.", "O₂ is taken as no richer than at 1000 K and 1 bar, and all else is at 0 K. With the Fermi level less than 2.04 eV below the conduction-band bottom its energy is below zero, so it would form until it had pushed the Fermi level back.", "The charge 0 is stable by only 0.13 eV, which is within this method's error, so it may not be stable at all. This K has no valence electron left to give once the defect's charge is −1, so at +1 the further holes are on the host's atoms. Only the nearest neighbours are listed, so longer bonds may be left out. In such a compound of W, HSE06's gap may be too wide as well as too narrow, and the levels' depths err with it. The edges' error also passes into the formation energies of charged states, and of those with a shallow or localised carrier."]}, "run_times": {"this_property": ["Our DFT code, r²SCAN single point (20 atoms, 32 k-points): 15 s on 4 vCPUs (Intel Xeon).", "Our DFT code, HSE06 single point with band energies (20 atoms, 25 k-points, bands at 3 k-points): 63 s on 16 vCPUs (AMD EPYC).", "Our DFT code, r²SCAN single point with band energies (20 atoms, 108 k-points, bands at 4 k-points): 24 s on 4 vCPUs (Intel Xeon).", "Our DFT code, r²SCAN DFPT Γ-point phonons, permittivity and Born charges with their ground state (20 atoms, 32 k-points, further k-points of its own for the field's response): 41 s on 16 vCPUs (AMD EPYC).", "pydefect, finite-size charge corrections, 18 runs: 2 to 3 s each on 4 vCPUs, summing to 41 s.", "Its runs, timed or not, include those on the perfect crystal, and any on an element, but not those behind its hull of competing phases."]}}